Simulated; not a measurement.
{"material": "amorphous Sn₅₃Si₂₇Ga₂₀ oxide", "family": "amorphous oxide semiconductors", "design": {"base": "Sn", "second": "Si", "second_percent": 27, "third": "Ga", "third_percent": 20, "fourth": null, "fourth_percent": 0}, "nominal_atomic_percent": {"Ga": 6.9, "O": 65.52, "Si": 9.31, "Sn": 18.28}, "method": "One cell of this glass, which learned potentials quenched from the melt and DFT then relaxed. One cell's values scatter about the glass's. Springs kept the hot anions from pairing. So fast a quench leaves more disorder than a real glass has, and the composition may really crystallise or unmix. VASP then calculated the cells in r²SCAN+rVV10 at one k-point, without spin. A cell counts as relaxed if no force is over 0.15 eV/Å. A learned potential proposes how the ions follow a strain or a field, and directions in which it slides are pinned. That can leave one cell's modulus a fifth too high. The moduli are Voigt's averages, an upper bound. Neighbours are counted within 1.32 times the cation's usual distance to its three nearest anions, and their means are over the cations. The mean bond length averages each kind of bond's median. The formation energy is from the elements' crystals and molecules, whose runs had their own cutoff and k-meshes, with no correction. The electrons' responses are plain r²SCAN's. The spectrum is of independent electrons on a finer mesh, with the empty bands raised by HSE06's shift. Tauc's line is fitted where α is 30,000 to 200,000 per cm, and no gap is given where it ends well below the cells' lowest transitions. The index is at 633 nm, from ε∞ in a finite field, with that spectrum's dispersion.", "check_against_measurements": {"summary": "Against measurements on dense films and bulk glasses of oxides and oxynitrides, this method's mean error, and its root-mean-square error in a change, were: density 1% low and 5% (45 cases); Young's modulus 18% low and 21% (29 cases); index 1% high and 3% (34 cases); dielectric constant κ 3% low and 37% (76 cases); Tauc gap 13% low and 23% (31 cases, and 1 with no value). Over amorphous materials of all sorts, they were 1% high and 2% for 50 bond lengths, and 1% high and 13% for 53 coordination numbers. No formation energy or thermal conductivity was compared.", "properties": {"density": {"bar": "met", "least_change_taken_as_resolved": "12%"}, "Young's modulus": {"bar": "missed, with an error in a change of 21% (23% among films), against a bar of 11% and 64% for predicting no change", "least_change_taken_as_resolved": "26%"}, "refractive index": {"bar": "missed, with an error in a change of 4.1% among films, against a bar of 3.5% and 19% for predicting no change", "least_change_taken_as_resolved": "7%"}, "dielectric constant κ": {"bar": "missed, with an error in a change of 37% (45% among films), against a bar of 15% and 90% for predicting no change", "least_change_taken_as_resolved": "57%"}, "mean bond length": {"bar": "missed, with an error in a change of 2.7% among films, against a bar of 2% and 22% for predicting no change", "least_change_taken_as_resolved": "4%"}, "mean coordination number": {"bar": "missed, with an error in a change of 13% (15% among films), against a bar of 10% and 69% for predicting no change", "least_change_taken_as_resolved": "17%"}}}, "atoms_in_the_cell": {"Ga": 8, "O": 66, "Si": 9, "Sn": 18}, "density_g_per_cm3": 4.944, "youngs_modulus_gpa": 100.918, "mean_coordination": 5.057, "mean_bond_length_angstrom": 1.943, "formation_energy_ev_per_atom": -2.061, "static_dielectric_constant": 9.428, "refractive_index": 1.841, "tauc_gap_ev": 3.168, "bulk_modulus_gpa": 73.341, "shear_modulus_gpa": 39.711, "electronic_dielectric_constant": 3.277, "hse06_gap_between_levels_at_gamma_ev": 2.646, "failures": [], "structure_from_the_learned_potential": {"cubic_cell_side_angstrom": 11.06, "positions_angstrom": {"Ga": [[7.804, 10.543, 3.859], [0.831, 2.123, 5.49], [1.11, 6.001, 7.369], [3.547, 10.624, 1.451], [1.566, 4.367, 3.147], [0.379, 9.123, 7.951], [6.403, 4.07, 5.194], [8.926, 4.572, 3.764]], "O": [[10.888, 4.806, 3.782], [4.82, 1.727, 9.616], [4.21, 9.096, 6.192], [3.668, 4.073, 3.67], [0.703, 7.355, 8.553], [8.483, 2.047, 11.033], [7.713, 5.588, 0.001], [2.334, 9.241, 8.432], [9.046, 9.74, 5.091], [6.565, 9.209, 3.783], [0.595, 4.507, 8.443], [9.278, 0.184, 7.264], [9.283, 5.273, 1.895], [0.361, 10.639, 3.023], [10.773, 3.29, 6.387], [0.048, 7.697, 2.377], [6.27, 8.005, 10.779], [9.103, 5.042, 7.835], [2.764, 5.845, 6.596], [2.758, 5.703, 9.416], [2.53, 0.933, 8.498], [1.586, 2.698, 3.941], [1.225, 6.492, 0.229], [7.75, 7.419, 2.071], [8.765, 0.144, 2.563], [7.082, 9.882, 6.932], [5.298, 2.574, 5.172], [4.877, 7.261, 4.039], [4.889, 0.342, 4.487], [2.032, 6.097, 3.776], [3.255, 1.374, 2.11], [0.738, 8.394, 5.042], [5.296, 9.724, 9.014], [5.12, 10.39, 0.555], [7.025, 7.365, 5.889], [5.679, 4.675, 9.183], [0.905, 8.816, 11.001], [4.768, 7.085, 8.39], [10.611, 3.869, 10.743], [9.695, 7.325, 0.224], [2.474, 1.113, 5.613], [10.754, 10.193, 9.292], [10.303, 10.498, 0.7], [3.706, 8.422, 10.918], [10.406, 1.1, 5.081], [8.188, 3.679, 5.524], [10.824, 6.224, 6.196], [8.682, 2.969, 2.936], [10.873, 1.779, 1.813], [1.717, 3.89, 1.368], [9.47, 2.515, 8.285], [6.862, 1.774, 7.119], [8.995, 6.52, 4.554], [9.598, 8.61, 7.264], [0.333, 1.153, 10.331], [7.783, 10.994, 9.486], [2.515, 2.874, 10.273], [5.187, 5.156, 6.092], [4.895, 0.468, 7.001], [2.003, 10.984, 0.397], [3.241, 9.586, 2.894], [3.453, 3.297, 7.835], [7.5, 7.297, 8.285], [6.892, 5.107, 3.759], [0.93, 10.394, 6.664], [7.341, 0.837, 5.008]], "Si": [[10.244, 3.897, 7.842], [10.275, 0.251, 2.101], [3.385, 2.191, 9.008], [8.562, 6.467, 1.054], [5.863, 1.125, 5.779], [5.141, 9.128, 10.597], [0.123, 7.599, 0.799], [0.518, 10.493, 10.715], [8.678, 9.858, 6.73]], "Sn": [[9.443, 0.987, 9.678], [3.737, 5.761, 4.76], [4.599, 9.342, 4.215], [5.883, 8.356, 7.367], [1.327, 4.632, 10.472], [6.521, 6.34, 9.738], [0.07, 6.773, 4.165], [8.851, 6.692, 6.75], [6.138, 0.599, 8.711], [9.392, 3.291, 1.146], [7.017, 7.118, 3.865], [2.331, 7.698, 9.781], [2.961, 10.683, 7.099], [1.633, 1.916, 0.846], [8.816, 1.893, 6.245], [3.553, 2.028, 4.042], [0.033, 10.193, 4.873], [4.203, 5.119, 7.958]]}}, "structure_relaxed_by_dft": {"cubic_cell_side_angstrom": 11.037, "positions_angstrom": {"Ga": [[7.786, 10.53, 3.854], [0.82, 2.123, 5.475], [1.101, 5.979, 7.354], [3.543, 10.593, 1.43], [1.562, 4.359, 3.141], [0.379, 9.093, 7.936], [6.388, 4.068, 5.181], [8.911, 4.56, 3.761]], "O": [[10.867, 4.785, 3.807], [4.804, 1.718, 9.611], [4.192, 9.067, 6.172], [3.652, 4.061, 3.677], [0.705, 7.329, 8.551], [8.448, 2.03, 10.995], [7.712, 5.547, 0.015], [2.344, 9.216, 8.41], [9.028, 9.716, 5.083], [6.548, 9.192, 3.769], [0.602, 4.49, 8.436], [9.26, 0.187, 7.26], [9.295, 5.274, 1.897], [0.396, 10.652, 3.018], [10.747, 3.289, 6.386], [0.031, 7.689, 2.369], [6.256, 7.949, 10.77], [9.081, 5.042, 7.838], [2.752, 5.82, 6.574], [2.768, 5.679, 9.407], [2.512, 0.924, 8.486], [1.574, 2.671, 3.911], [1.228, 6.477, 0.231], [7.745, 7.416, 2.063], [8.759, 0.147, 2.562], [7.06, 9.858, 6.91], [5.277, 2.569, 5.166], [4.863, 7.245, 4.018], [4.877, 0.337, 4.475], [2.026, 6.1, 3.765], [3.253, 1.371, 2.101], [0.739, 8.388, 5.019], [5.301, 9.689, 9.005], [5.142, 10.365, 0.565], [6.996, 7.343, 5.877], [5.705, 4.646, 9.127], [0.92, 8.802, 10.973], [4.727, 7.072, 8.375], [10.569, 3.882, 10.704], [9.679, 7.312, 0.2], [2.465, 1.101, 5.596], [10.738, 10.176, 9.27], [10.298, 10.473, 0.705], [3.698, 8.42, 10.914], [10.361, 1.107, 5.065], [8.175, 3.686, 5.517], [10.794, 6.234, 6.184], [8.634, 2.964, 2.915], [10.843, 1.8, 1.8], [1.708, 3.892, 1.356], [9.428, 2.517, 8.28], [6.844, 1.772, 7.118], [8.972, 6.53, 4.545], [9.574, 8.587, 7.261], [0.331, 1.162, 10.313], [7.764, 10.952, 9.473], [2.508, 2.872, 10.25], [5.175, 5.158, 6.084], [4.884, 0.454, 6.994], [2.021, 10.966, 0.367], [3.22, 9.554, 2.879], [3.453, 3.282, 7.805], [7.482, 7.28, 8.27], [6.875, 5.106, 3.739], [0.922, 10.368, 6.647], [7.324, 0.845, 5.002]], "Si": [[10.219, 3.89, 7.848], [10.266, 0.266, 2.097], [3.372, 2.183, 8.989], [8.56, 6.459, 1.051], [5.847, 1.123, 5.777], [5.151, 9.098, 10.588], [0.128, 7.592, 0.787], [0.533, 10.474, 10.688], [8.658, 9.838, 6.724]], "Sn": [[9.426, 0.97, 9.647], [3.725, 5.757, 4.749], [4.581, 9.319, 4.2], [5.861, 8.331, 7.354], [1.322, 4.625, 10.454], [6.532, 6.3, 9.716], [0.066, 6.764, 4.155], [8.83, 6.679, 6.738], [6.122, 0.593, 8.707], [9.34, 3.296, 1.124], [7.005, 7.114, 3.852], [2.35, 7.678, 9.756], [2.949, 10.662, 7.084], [1.628, 1.916, 0.842], [8.796, 1.898, 6.241], [3.544, 2.014, 4.031], [0.029, 10.184, 4.855], [4.196, 5.104, 7.943]]}}, "run_times": ["melt and quench on the learned potential PET-MAD-S 1.6 (with VASP's single points, to correct its pressure), 6 runs (96 to 101 atoms): 2,518 to 5,595 s each on 16 vCPUs (AMD EPYC, Intel Xeon).", "r²SCAN+rVV10 relaxation in VASP, 6 runs (96 to 101 atoms): 667 to 1,538 s each on 16 vCPUs (AMD EPYC, Intel Xeon).", "r²SCAN response to a field in VASP, 4 runs (96 to 101 atoms): 1,358 to 3,740 s each on 16 vCPUs (AMD EPYC, Intel Xeon).", "r²SCAN+rVV10 force constants in VASP, 4 runs (96 to 101 atoms): 1,333 to 2,523 s each on 16 vCPUs (AMD EPYC, Intel Xeon).", "r²SCAN+rVV10 elastic constants in VASP, 6 runs (96 to 101 atoms): 2,257 to 3,285 s each on 16 vCPUs (AMD EPYC, Intel Xeon).", "HSE06 levels in VASP, 4 runs (96 to 101 atoms): 219 to 310 s each on 16 vCPUs (AMD EPYC, Intel Xeon).", "r²SCAN optical spectrum in VASP, 4 runs (96 to 101 atoms): 1,002 to 2,256 s each on 16 vCPUs (AMD EPYC, Intel Xeon).", "r²SCAN response to a field in VASP (again, by damped steps, as the Born charges had missed their sum rule) (101 atoms): 6,851 s on 16 vCPUs (AMD EPYC)."]}